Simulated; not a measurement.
{"material": "amorphous SiO₂/largely crystalline HfO₂ with an oxide layer of 75% Y and 25% W", "family": "dipole layers between amorphous silica and largely crystalline hafnia", "design": {"dopant": "Y", "codopant": "W", "share": 25}, "added_cations_1e14_per_cm2": {"W": 1.81, "Y": 5.44}, "method": "Learned potentials made this structure. NEP89 quenched the two films, and PET-MAD relaxed them, and then, with every mass set to 25 u, melted the middle of the stack at 5000 K, held it at 3200 K for 4.5 ps, cooled it to 1400 K in 9 ps and then to 100 K, and relaxed it. r²SCAN at 500 eV (PAW, Γ point, dipole correction) then relaxed it for up to 12 steps, towards 0.12 eV/Å. Atoms tagged 0 stayed where the potentials put them, and those tagged 2 moved as one body. The undoped stacks' and crystalline oxides' values were calculated beforehand in the DFT code, with the same PAW files. A threshold shift is the vacuum step of a blank, which is the same stack with a layer of HfO₂, less this stack's.", "check_against_measurements": "This method missed its check: for six elements, differences between mean shifts were 0.32 V off, where 0.25 was allowed and predicting no change gives 0.44. That supports a large change's direction, and not its size. The other quantities are unchecked. No measured shift was compared for W. Measured with Y alone, in other stacks: −0.14 V for 0.1 nm of its oxide, and −0.22 V for 0.7 nm (Zheng et al., IEEE Transactions on Electron Devices, 2022).", "limits": "There is no silicon channel, gate metal or fixed charge, and the layer was put at the interface by hand. The potentials have no explicit long-range electrostatics. PET-MAD's energies favour large dipoles more than r²SCAN's do, so it probably exaggerates differences between layers. The slab's free faces can set its gap. The melt's height is fixed by an assumed volume for each oxide, which the added thickness mostly repeats.", "note": "This is one small glass. Its step scatters from glass to glass by 0.6 to 1.2 V, depending on the layer, so only the mean of many is a prediction. A state's shares are as the DFT code divides it among the atoms, and another division would give other shares.", "zero_of_the_shifts": "The blank only adds HfO₂ to HfO₂, which should shift nothing, yet its vacuum step lies 0.26 ± 0.05 V from that of the stack with no layer, for an unknown cause. So the zero of these shifts is unsure by about that much, and those from the blank were mostly more negative than the measured ones.", "threshold_shift_of_all_cells_V": {"mean": -0.401, "standard_error": 0.072, "cells": 128, "mean_from_the_stack_with_no_layer": -0.137}, "r2SCAN": {"vacuum_step_hafnia_less_silica_eV": -3.09, "slab_gap_eV": 1.487, "highest_filled_state_shares": {"O": 0.95, "Si": 0.04, "Hf": 0.0, "Y": 0.02, "W": 0.0}, "lowest_empty_state_shares": {"O": 0.37, "Si": 0.0, "Hf": 0.06, "Y": 0.0, "W": 0.57}, "threshold_shift_V": 2.074, "largest_force_left_eV_per_angstrom": 0.08, "dopants": {"W": {"effective_coordination_number": 4.96, "oxygen_bond_angstrom": 1.869, "share_of_its_oxygens_on_Si": 0.0, "share_of_its_oxygens_on_Hf": 0.73}, "Y": {"effective_coordination_number": 4.75, "oxygen_bond_angstrom": 2.235, "share_of_its_oxygens_on_Si": 0.48, "share_of_its_oxygens_on_Hf": 0.35}}, "Si_O_Si_bridges": 43, "oxygens_on_one_Si": 10, "O_O_bonds": 0}, "structure_from_the_learned_potentials": {"cell_angstrom": [10.5, 10.5, 30.0], "elements": "O Si O O O Si Si Si Si O O Si O O O O Si O O O O O O Si O Si O O O O O Si O O O O Si O O Si O O Si O Si Si O O O Si Si Si Si O Si Si O Si O O O Si Si O O O O O O O O O O Hf O O O Hf Hf Hf O O O Hf O O O O Hf Hf Hf Hf O Hf Hf O O O O O Hf Hf O O O Hf Hf Hf O O O O O O O Hf O O O O O O O Hf O O Hf Hf Hf O O Hf O O O O Hf O O O O O O Hf Y Y O O O O O O O O O Y O O Y O W Y O W O O Y", "tags": "10011101111111000001100011010111011110101011100001010001110100000111000122221112212121111111212211222121222122221112111221121212211122112211221211111111111111111111111", "positions_angstrom": [[3.46, 1.538, 11.93], [4.524, 10.298, 5.987], [1.972, 4.996, 6.533], [3.125, 0.074, 9.741], [5.766, 0.178, 16.364], [3.927, 3.059, 12.319], [3.104, 3.962, 7.103], [7.274, 6.494, 13.918], [6.032, 9.396, 11.407], [1.134, 8.464, 10.368], [7.987, 3.475, 13.558], [2.402, 1.164, 10.644], [4.154, 3.926, 10.967], [9.424, 9.633, 12.424], [4.598, 0.019, 7.625], [3.506, 0.895, 5.324], [0.924, 6.164, 6.998], [7.426, 4.479, 6.38], [9.435, 8.549, 8.697], [1.773, 4.924, 10.835], [6.956, 0.189, 11.725], [1.912, 10.171, 6.929], [0.801, 6.593, 8.567], [9.848, 1.529, 6.331], [7.662, 6.06, 15.442], [9.437, 2.839, 13.09], [3.828, 8.836, 5.763], [9.033, 1.729, 12.018], [4.62, 3.964, 6.436], [2.561, 3.66, 13.058], [7.127, 8.218, 11.353], [0.067, 7.697, 9.502], [3.237, 8.404, 8.281], [3.715, 9.299, 19.147], [6.276, 5.402, 13.189], [4.866, 9.3, 12.523], [3.749, 9.417, 13.687], [7.57, 10.186, 7.58], [7.107, 3.73, 11.062], [2.565, 8.672, 6.807], [8.472, 6.517, 12.776], [9.697, 3.078, 6.738], [6.691, 3.91, 12.65], [2.26, 9.298, 13.064], [8.092, 6.962, 11.235], [2.15, 1.126, 6.207], [9.974, 0.565, 7.644], [9.91, 5.659, 6.614], [6.497, 2.114, 6.967], [2.837, 4.036, 10.007], [7.138, 0.727, 6.397], [8.617, 0.231, 11.568], [8.919, 4.444, 7.086], [8.658, 4.427, 8.704], [4.135, 9.626, 8.91], [7.293, 4.547, 9.644], [5.344, 9.299, 9.916], [1.373, 4.744, 12.428], [6.092, 4.233, 8.582], [1.086, 0.786, 11.422], [2.488, 2.455, 7.103], [8.942, 10.105, 8.462], [6.124, 3.7, 7.039], [1.508, 7.546, 6.324], [8.492, 1.073, 5.552], [7.265, 6.053, 10.194], [8.784, 0.196, 9.94], [9.62, 7.017, 10.685], [3.309, 4.565, 8.568], [6.03, 0.002, 5.451], [0.724, 1.404, 5.474], [1.277, 6.157, 13.119], [3.625, 2.706, 22.858], [5.375, 3.823, 23.14], [0.129, 5.233, 22.658], [5.369, 5.194, 24.608], [2.247, 8.348, 17.229], [7.127, 0.04, 20.611], [7.009, 5.377, 20.496], [7.128, 1.24, 24.249], [7.126, 10.483, 22.667], [8.758, 1.375, 20.657], [1.874, 10.444, 24.621], [5.253, 2.745, 19.314], [7.123, 7.957, 22.85], [5.413, 9.319, 21.012], [0.047, 9.357, 19.02], [8.977, 9.328, 20.969], [5.383, 7.934, 19.327], [3.649, 0.202, 20.551], [0.226, 5.415, 20.536], [3.831, 7.232, 16.497], [3.614, 5.234, 22.658], [1.921, 2.697, 19.008], [8.879, 3.822, 23.142], [8.872, 5.196, 24.609], [1.827, 9.366, 20.936], [5.33, 4.046, 20.967], [8.881, 10.444, 24.619], [5.376, 10.444, 24.622], [5.373, 9.074, 23.149], [3.587, 5.419, 20.522], [3.622, 10.482, 22.665], [1.885, 1.369, 20.59], [0.128, 2.707, 22.86], [3.619, 6.485, 24.243], [1.876, 3.824, 23.146], [0.126, 0.266, 20.538], [0.127, 10.484, 22.661], [0.122, 7.958, 22.853], [5.379, 2.387, 24.669], [1.868, 7.637, 24.673], [1.848, 4.107, 20.969], [1.93, 6.615, 20.73], [6.903, 1.1, 18.76], [3.627, 1.237, 24.249], [7.273, 8.961, 19.265], [8.912, 4.186, 20.95], [6.76, 8.001, 14.135], [1.878, 2.386, 24.676], [5.374, 7.634, 24.671], [8.479, 2.671, 17.219], [4.615, 5.489, 16.3], [7.121, 6.487, 24.238], [10.456, 3.93, 12.467], [7.118, 5.233, 22.654], [1.973, 8.075, 19.217], [8.874, 9.075, 23.145], [0.128, 1.236, 24.249], [0.157, 6.916, 19.053], [5.413, 8.139, 17.242], [8.991, 2.888, 19.28], [7.13, 2.708, 22.855], [8.869, 7.637, 24.67], [5.44, 1.342, 20.773], [0.172, 4.055, 19.001], [1.872, 9.075, 23.146], [3.621, 7.958, 22.859], [3.63, 6.758, 18.848], [3.745, 1.415, 18.838], [1.872, 5.195, 24.62], [8.877, 2.387, 24.676], [8.693, 6.707, 20.422], [0.122, 6.489, 24.243], [0.554, 8.121, 12.372], [1.593, 0.919, 13.501], [3.941, 8.321, 14.878], [5.365, 3.029, 13.055], [5.317, 6.584, 20.87], [8.72, 7.934, 17.522], [10.253, 2.171, 14.334], [8.305, 0.282, 16.238], [2.241, 2.547, 9.811], [1.886, 2.106, 17.134], [3.618, 3.966, 19.047], [6.54, 4.983, 16.913], [7.09, 3.807, 19.13], [5.8, 2.798, 17.035], [10.354, 1.471, 16.394], [3.649, 0.368, 14.48], [6.969, 1.359, 16.977], [7.146, 8.741, 16.015], [6.596, 6.296, 18.729], [9.126, 8.11, 19.22], [10.495, 1.512, 18.853], [1.152, 0.065, 15.559], [3.002, 0.115, 16.571]]}, "structure_after_r2SCAN": {"cell_angstrom": [10.5, 10.5, 30.0], "elements": "O Si O O O Si Si Si Si O O Si O O O O Si O O O O O O Si O Si O O O O O Si O O O O Si O O Si O O Si O Si Si O O O Si Si Si Si O Si Si O Si O O O Si Si O O O O O O O O O O Hf O O O Hf Hf Hf O O O Hf O O O O Hf Hf Hf Hf O Hf Hf O O O O O Hf Hf O O O Hf Hf Hf O O O O O O O Hf O O O O O O O Hf O O Hf Hf Hf O O Hf O O O O Hf O O O O O O Hf Y Y O O O O O O O O O Y O O Y O W Y O W O O Y", "tags": "10011101111111000001100011010111011110101011100001010001110100000111000122221112212121111111212211222121222122221112111221121212211122112211221211111111111111111111111", "positions_angstrom": [[3.447, 1.524, 11.923], [4.524, 10.298, 5.987], [1.972, 4.996, 6.533], [3.128, 0.07, 9.743], [5.726, -0.062, 16.339], [3.946, 3.034, 12.304], [3.104, 3.962, 7.103], [7.243, 6.428, 13.825], [6.061, 9.373, 11.374], [1.117, 8.461, 10.378], [8.009, 3.435, 13.546], [2.4, 1.165, 10.621], [4.174, 3.901, 10.958], [9.456, 9.624, 12.428], [4.598, 0.019, 7.625], [3.506, 0.895, 5.324], [0.924, 6.164, 6.998], [7.426, 4.479, 6.38], [9.435, 8.549, 8.697], [1.802, 4.921, 10.864], [6.972, 0.155, 11.767], [1.912, 10.171, 6.929], [0.801, 6.593, 8.567], [9.848, 1.529, 6.331], [7.615, 6.036, 15.372], [9.465, 2.794, 13.08], [3.828, 8.836, 5.763], [9.043, 1.71, 11.998], [4.62, 3.964, 6.436], [2.612, 3.663, 13.073], [7.178, 8.216, 11.296], [0.07, 7.698, 9.485], [3.237, 8.404, 8.281], [3.714, 9.066, 19.046], [6.267, 5.32, 13.121], [4.886, 9.206, 12.476], [3.759, 9.32, 13.614], [7.57, 10.186, 7.58], [7.145, 3.672, 11.031], [2.565, 8.672, 6.807], [8.467, 6.473, 12.732], [9.697, 3.078, 6.738], [6.719, 3.831, 12.602], [2.276, 9.223, 12.991], [8.105, 6.934, 11.187], [2.15, 1.126, 6.207], [9.974, 0.565, 7.644], [9.91, 5.659, 6.614], [6.497, 2.114, 6.967], [2.851, 4.038, 10.005], [7.138, 0.727, 6.397], [8.63, 0.206, 11.566], [8.919, 4.444, 7.086], [8.658, 4.427, 8.704], [4.135, 9.626, 8.91], [7.297, 4.522, 9.624], [5.366, 9.306, 9.896], [1.409, 4.718, 12.449], [6.092, 4.233, 8.582], [1.082, 0.788, 11.402], [2.488, 2.455, 7.103], [8.942, 10.105, 8.462], [6.124, 3.7, 7.039], [1.508, 7.546, 6.324], [8.492, 1.073, 5.552], [7.239, 6.02, 10.197], [8.772, 0.176, 9.947], [9.634, 6.976, 10.658], [3.309, 4.565, 8.568], [6.03, 0.002, 5.451], [0.724, 1.404, 5.474], [1.288, 6.121, 13.163], [3.627, 2.476, 22.746], [5.378, 3.593, 23.027], [0.131, 5.003, 22.545], [5.371, 4.964, 24.496], [2.226, 8.11, 17.146], [7.116, -0.184, 20.495], [7.008, 5.132, 20.379], [7.13, 1.01, 24.137], [7.128, 10.253, 22.555], [8.756, 1.128, 20.548], [1.876, 10.214, 24.509], [5.254, 2.514, 19.204], [7.125, 7.727, 22.738], [5.413, 9.087, 20.902], [0.028, 9.137, 18.898], [8.978, 9.083, 20.866], [5.377, 7.694, 19.211], [3.655, -0.028, 20.437], [0.228, 5.174, 20.422], [3.796, 7.019, 16.367], [3.616, 5.004, 22.545], [1.926, 2.459, 18.885], [8.881, 3.592, 23.03], [8.874, 4.966, 24.497], [1.823, 9.128, 20.83], [5.321, 3.809, 20.862], [8.883, 10.214, 24.507], [5.378, 10.214, 24.51], [5.375, 8.844, 23.037], [3.593, 5.182, 20.407], [3.624, 10.252, 22.553], [1.888, 1.125, 20.478], [0.13, 2.477, 22.748], [3.621, 6.255, 24.131], [1.878, 3.594, 23.034], [0.127, 0.036, 20.425], [0.129, 10.254, 22.549], [0.124, 7.728, 22.741], [5.381, 2.157, 24.556], [1.87, 7.407, 24.56], [1.851, 3.868, 20.872], [1.942, 6.367, 20.634], [6.871, 0.854, 18.653], [3.629, 1.007, 24.137], [7.275, 8.728, 19.157], [8.924, 3.944, 20.85], [6.693, 7.92, 14.042], [1.88, 2.156, 24.564], [5.376, 7.404, 24.559], [8.482, 2.431, 17.152], [4.614, 5.289, 16.176], [7.123, 6.257, 24.126], [10.499, 3.886, 12.494], [7.12, 5.003, 22.541], [1.98, 7.828, 19.12], [8.876, 8.845, 23.033], [0.13, 1.005, 24.137], [0.168, 6.689, 18.976], [5.382, 7.902, 17.145], [9.0, 2.651, 19.166], [7.132, 2.478, 22.743], [8.871, 7.406, 24.558], [5.44, 1.116, 20.679], [0.178, 3.831, 18.89], [1.874, 8.845, 23.034], [3.623, 7.727, 22.746], [3.63, 6.521, 18.743], [3.751, 1.186, 18.74], [1.874, 4.965, 24.507], [8.879, 2.157, 24.564], [8.687, 6.458, 20.31], [0.124, 6.258, 24.13], [0.542, 8.062, 12.358], [1.604, 0.837, 13.442], [3.904, 8.224, 14.827], [5.398, 2.95, 13.019], [5.322, 6.351, 20.766], [8.732, 7.676, 17.438], [10.265, 2.081, 14.313], [8.277, 0.07, 16.127], [2.242, 2.555, 9.814], [1.888, 1.872, 17.033], [3.618, 3.737, 18.937], [6.533, 4.799, 16.76], [7.091, 3.561, 19.047], [5.814, 2.599, 16.916], [10.347, 1.238, 16.298], [3.667, 0.259, 14.429], [6.943, 1.129, 16.87], [7.148, 8.493, 15.95], [6.588, 6.047, 18.621], [9.126, 7.879, 19.127], [10.509, 1.285, 18.761], [1.136, -0.161, 15.456], [2.995, -0.13, 16.461]]}, "run_times": ["melt and quench of 2 cells with the learned potential PET-MAD, 64 runs (167 atoms): 2,083 to 6,681 s each on 4 vCPUs (AMD EPYC, Intel Xeon).", "r²SCAN relaxation, 128 runs (167 atoms): 107 to 625 s each on 16 vCPUs (AMD EPYC, Intel Xeon).", "HSE06 single point, 4 runs (167 atoms): 434 to 575 s each on 16 vCPUs (AMD EPYC)."]}